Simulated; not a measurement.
{"formula": "Sr2CaAl2As4", "space_group": "C2/m", "property": "infrared spectrum", "method": {"name": "r²SCAN+rVV10, from the harmonic vibrations at Γ and the Born charges, with the response to a field in r²SCAN", "program": "dft", "known_error": "In our tests of r²SCAN on 200 measured infrared and Raman lines of 41 crystals, half of the frequencies were within 1.6% and nine in ten within 7%, soft ones worst, but no intensity was compared with a measurement."}, "notes": ["By symmetry, the optical modes are 8Ag + 4Bg, seen in Raman spectra alone; and 4Au + 8Bu, seen in infrared spectra alone.", "Only a few kinds of bond are examined in naming a mode's motion, so it may also stretch others.", "The lines are at their harmonic, transverse frequencies. Stability away from Γ wasn't calculated. Intensities are areas, averaged over directions and for a mole of the formula as it's written. A relative one has the largest as 100, and is null where symmetry forbids the line. Brackets give the direction of the field that is absorbed. Only the main shares of the kinetic energy are given."], "caution": "Some of these results are doubtful; see the notes after them.", "values": {"infrared_active_lines": 12, "strongest_line_cm-1": 266, "its_intensity_km_per_mol": 566, "total_intensity_km_per_mol": 3182, "highest_polar_longitudinal_frequency_cm-1": 395, "lines": [{"frequency_cm-1": 74, "symmetry": "Bg", "relative_intensity": null, "raman_active": true, "kinetic_energy": "Sr 98%"}, {"frequency_cm-1": 83, "symmetry": "Bu (⊥ b)", "relative_intensity": 3, "raman_active": false, "kinetic_energy": "As 50%, Sr 27%"}, {"frequency_cm-1": 88, "symmetry": "Au (∥ b)", "relative_intensity": 17, "raman_active": false, "kinetic_energy": "Sr 48%, As 41%"}, {"frequency_cm-1": 89, "symmetry": "Ag", "relative_intensity": null, "raman_active": true, "kinetic_energy": "Sr 88%"}, {"frequency_cm-1": 102, "symmetry": "Bg", "relative_intensity": null, "raman_active": true, "kinetic_energy": "As 88%"}, {"frequency_cm-1": 104, "symmetry": "Bu (⊥ b)", "relative_intensity": 41, "raman_active": false, "kinetic_energy": "Sr 51%, As 42%"}, {"frequency_cm-1": 110, "symmetry": "Ag", "relative_intensity": null, "raman_active": true, "kinetic_energy": "As 52%, Sr 40%"}, {"frequency_cm-1": 117, "symmetry": "Au (∥ b)", "relative_intensity": 9, "raman_active": false, "kinetic_energy": "As 62%, Sr 20%, Ca 17%"}, {"frequency_cm-1": 120, "symmetry": "Ag", "relative_intensity": null, "raman_active": true, "kinetic_energy": "As 79%, Sr 15%"}, {"frequency_cm-1": 132, "symmetry": "Ag", "relative_intensity": null, "raman_active": true, "kinetic_energy": "As 59%, Sr 34%"}, {"frequency_cm-1": 132, "symmetry": "Bu (⊥ b)", "relative_intensity": 60, "raman_active": false, "kinetic_energy": "Sr 56%, As 41%"}, {"frequency_cm-1": 138, "symmetry": "Bg", "relative_intensity": null, "raman_active": true, "kinetic_energy": "As 97%"}, {"frequency_cm-1": 165, "symmetry": "Bu (⊥ b)", "relative_intensity": 57, "raman_active": false, "kinetic_energy": "Ca 76%, As 22%"}, {"frequency_cm-1": 172, "symmetry": "Ag", "relative_intensity": null, "raman_active": true, "kinetic_energy": "As 78%, Sr 21%"}, {"frequency_cm-1": 181, "symmetry": "Bu (⊥ b)", "relative_intensity": 9, "raman_active": false, "kinetic_energy": "As 90%"}, {"frequency_cm-1": 193, "symmetry": "Ag", "relative_intensity": null, "raman_active": true, "kinetic_energy": "As 97%"}, {"frequency_cm-1": 206, "symmetry": "Au (∥ b)", "relative_intensity": 79, "raman_active": false, "kinetic_energy": "Ca 73%, As 25%"}, {"frequency_cm-1": 224, "symmetry": "Bu (⊥ b)", "relative_intensity": 44, "raman_active": false, "kinetic_energy": "Ca 78%, As 18%"}, {"frequency_cm-1": 235, "symmetry": "Ag", "relative_intensity": null, "raman_active": true, "kinetic_energy": "Al 89%", "motion": "stretches Al–As"}, {"frequency_cm-1": 266, "symmetry": "Au (∥ b)", "relative_intensity": 100, "raman_active": false, "kinetic_energy": "Al 79%, As 19%", "motion": "stretches Al–As"}, {"frequency_cm-1": 276, "symmetry": "Bg", "relative_intensity": null, "raman_active": true, "kinetic_energy": "Al 87%", "motion": "stretches Al–As"}, {"frequency_cm-1": 295, "symmetry": "Bu (⊥ b)", "relative_intensity": 61, "raman_active": false, "kinetic_energy": "Al 75%, As 16%", "motion": "stretches Al–As"}, {"frequency_cm-1": 378, "symmetry": "Bu (⊥ b)", "relative_intensity": 83, "raman_active": false, "kinetic_energy": "Al 82%, As 16%", "motion": "stretches Al–As"}, {"frequency_cm-1": 391, "symmetry": "Ag", "relative_intensity": null, "raman_active": true, "kinetic_energy": "Al 86%", "motion": "stretches Al–As"}]}, "structure": {"cell": {"a": 15.612, "b": 4.059, "c": 7.527, "beta": 109.82}, "sites": [["Sr", "4i", 0.1222, 0, 0.5422], ["Ca", "2a", 0, 0, 0], ["Al", "4i", 0.3291, 0, 0.0195], ["As", "4i", 0.2133, 0, 0.1954], ["As", "4i", 0.4751, 0, 0.2601]], "relaxed_in": "r²SCAN+rVV10", "starting_structure": "a calculated one from the Alexandria database"}, "ground_state": {"method": "r²SCAN+rVV10", "program": "dft", "energy_above_hull_meV_per_atom": 42, "magnetic_order": "none"}, "notes_on_the_results": {"notes": ["The second strongest line, at 378 cm⁻¹, is 83% as strong as the strongest, so a small error could make them change places.", "The Born charges, as means over directions and each element's atoms, are 2.70 for Sr, 2.08 for Ca, 2.00 for Al and −2.87 for As. A line's dipole needn't follow from the mean Born charges, since their principal values run from 2.24 to 3.32 for Sr, from 1.05 to 2.98 for Ca, from 0.89 to 2.69 for Al and from −3.50 to −2.34 for As.", "The remaining notes are on the crystal's structure and ground state.", "At its size, the gap in r²SCAN+rVV10 is typically 20 to 40% too narrow, by our tests, and can be under half the real one."]}, "run_times": {"this_property": ["r²SCAN+rVV10 finite-difference Γ-point phonons with their ground state (9 atoms, 200 k-points): 2.5 min on 16 vCPUs (Intel Xeon).", "r²SCAN DFPT permittivity and Born charges with their ground state (9 atoms, 200 k-points, further k-points of its own for the field's response): 2.9 min on 16 vCPUs (Intel Xeon).", "Together these used 87 vCPU-minutes."]}}